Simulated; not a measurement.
{"formula": "CsInSe2", "space_group": "C2/c", "property": "band gap under pressure", "method": {"name": "r²SCAN+rVV10, from cells of slightly less and more volume with the shape and atoms relaxed, at 0 K", "program": "dft", "known_error": "In our tests of r²SCAN on nine mostly stiff crystals without moments, the gap's dE/d ln V was on average 1.0 eV from the measured one and its dE/dP 7 meV per GPa, though a soft crystal's error per GPa can be many times that."}, "notes": ["The remaining notes are on the crystal's structure and ground state.", "The gap in r²SCAN+rVV10 is typically 20 to 30% too narrow, by our tests."], "structure": {"cell": {"a": 11.581, "b": 11.581, "c": 17.05, "beta": 99.72}, "sites": [["Cs", "8f", 0.036, 0.1869, 0.3949], ["Cs", "8f", 0.215, 0.4372, 0.1091], ["In", "8f", 0.1033, 0.1885, 0.6653], ["In", "8f", 0.1454, 0.4373, 0.8344], ["Se", "4e", 0, 0.424, 0.25], ["Se", "4e", 0, 0.95, 0.25], ["Se", "8f", 0.0448, 0.3132, 0.9301], ["Se", "8f", 0.2056, 0.0627, 0.5707], ["Se", "8f", 0.237, 0.1872, 0.2501]], "relaxed_in": "r²SCAN+rVV10", "starting_structure": "a calculated one from the Materials Project"}, "values": {"gap_slope_with_pressure_meV_per_GPa": 85.0, "gap_slope_with_log_volume_eV": -2.04, "least_direct_gap_slope_with_log_volume_eV": -2.04, "hydrostatic_bulk_modulus_GPa": 23.9}, "ground_state": {"method": "r²SCAN+rVV10", "program": "dft", "energy_above_hull_meV_per_atom": 0, "band_gap_eV": 2.21, "magnetic_order": "none"}, "notes_on_the_results": {"notes": ["With 2% less and more volume (steps of 0.02 in ln V), and the shape and atoms relaxed, the pressure changes by +0.50 and −0.45 GPa, which is a bulk modulus of 23.9 GPa. Each 1% of volume changes a by 0.38%, b by 0.38% and c by 0.26%, and the angles too.", "The r²SCAN+rVV10 gap changes by +41 meV when squeezed and by −41 meV when stretched, so dE/d ln V is −2.04 eV and dE/dP is 85.0 meV per GPa.", "The gap stays direct, so the least direct gap has nearly the same slope."]}, "run_times": {"this_property": ["r²SCAN+rVV10 relaxation in a fixed cell, 7 runs (32 atoms, 48 k-points): from 61 s (1 step) to 2.0 min (4 steps) on 16 vCPUs (Intel Xeon), summing to 11 min.", "r²SCAN+rVV10 single point with band energies, 3 runs (32 atoms, 9 k-points): from 23 s (bands at 26 k-points) to 36 s (bands at 31 k-points) on 16 vCPUs (Intel Xeon), summing to 92 s.", "Together these used 3.3 vCPU-hours."]}}